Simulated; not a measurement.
{"formula": "As2O3", "space_group": "P2_1/c", "property": "the band gap in LAK, TASK, mTASK or HLE17, semilocal stand-ins for a hybrid", "method": {"name": "a meta-GGA made for gaps, starting from the crystal as relaxed in r²SCAN+rVV10", "program": "VASP 6.6.1", "settings": {"functional": "mTASK"}, "run_in": "mTASK", "in_general": "Each meta-GGA is self-consistent on the ground state's structure and magnetic order, without spin–orbit coupling. In our tests against measured gaps, mean errors for s–p semiconductors and wide-gap insulators were: TASK +0.1 and −0.5 eV, mTASK +0.4 and +0.5, LAK −0.2 and −2.4, HLE17 −0.3 and −1.7, and r²SCAN −0.6 and −2.5. All were low for oxides with empty d shells, and TASK averaged −0.7 in oxides and fluorides. VASP gives the levels, and our own scripts find the band edges. Any check in GPAW calls Libxc through a wrapper of our own for LAK and HLE17, and makes some of its PAW files afresh."}, "values": {"band_gap_in_mTASK_in_eV": 5.41, "excess_of_the_least_direct_gap_over_the_band_gap_in_mTASK_in_eV": 0.15}, "structure": {"cell": {"a": 4.525, "b": 12.846, "c": 6.68, "beta": 127.92}, "sites": [["As", "4e", 0.1551, 0.1481, 0.1493], ["As", "4e", 0.2852, 0.099, 0.7412], ["O", "4e", -0.0005, 0.5998, 0.6564], ["O", "4e", 0.1408, 0.2177, 0.5678], ["O", "4e", 0.313, 0.6399, 0.4491]], "relaxed_in": "r²SCAN+rVV10", "starting_structure": "a measured one from the Crystallography Open Database"}, "notes_on_the_results": {"notes": ["Band gap in mTASK, by VASP, on the structure that r²SCAN+rVV10 gave: 5.41 eV, indirect, from a point near k = (0.08, 0.06, 0.03) to a point near k = (0.34, 0, −0.6). The least direct gap is 5.57 eV, at a point near k = (0.3, 0, −0.57). Here k is in the reciprocal axes of the conventional cell.", "Band gap in r²SCAN+rVV10 itself, by our DFT code in the ground state: 4.20 eV, indirect, from a point near k = (0.09, 0.06, 0.02) to a point near k = (0.37, 0, −0.62)."]}, "run_times": {"this_calculation": ["VASP, mTASK ground state and band-edge search (20 atoms, 30 k-points): 7.4 min on 16 vCPUs (AMD EPYC)."]}}